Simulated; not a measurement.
{"formula": "AgCu2AsS4", "space_group": "I-42m", "property": "dielectric response", "method": {"name": "r²SCAN perturbation theory, at 0 K", "program": "dft"}, "notes": ["In our tests on crystals that have gaps under 1.5 eV and no Pb or Bi, the electronic permittivity was up to 40% off.", "Our six compounds of Cu had electronic permittivities 15 to 38% too high.", "The indices and the reflectance, at normal incidence, hold well below the gap and above the vibrations, and the polarisability is by Clausius and Mossotti's relation. A single permittivity is a mean over directions, and the single index and the reflectance follow from the mean electronic permittivity. The principal indices are listed lowest first, and the birefringence is their spread.", "Tensors have x along a and y in the plane of a and b, and a Born tensor is that of the atom at its site's listed position, with a row for each direction of the field.", "The listed frequencies are harmonic, at Γ and transverse, with each degenerate set given once. Stability away from Γ wasn't calculated.", "The static permittivity is for a cell that keeps its shape, so it leaves out any part from a piezoelectric strain.", "The remaining notes are on the crystal's structure and ground state.", "r²SCAN puts Cu's and Ag's filled d levels too high, so such a compound's gap is typically 0.6 to 1.1 eV too narrow, and can close."], "caution": "Some of these results are doubtful; see the notes after them.", "structure": {"cell": {"a": 5.53, "c": 10.172}, "sites": [["Ag", "2a", 0, 0, 0], ["Cu", "4d", 0, 0.5, 0.25], ["As", "2b", 0, 0, 0.5], ["S", "8i", 0.2265, 0.2265, 0.3661]], "relaxed_in": "r²SCAN", "starting_structure": "a calculated one from the Alexandria database"}, "values": {"static_permittivity": 14.0, "electronic_permittivity": 12.0, "ionic_permittivity": 1.98, "refractive_index": 3.47, "principal_refractive_indices": [3.388, 3.388, 3.63], "birefringence": 0.241, "reflectance_below_the_gap": 0.305, "electronic_polarisability_Å3_per_formula_unit": 29.2, "static_permittivity_tensor": [[13.5, 0, 0], [0, 13.5, 0], [0, 0, 15.1]], "electronic_permittivity_tensor": [[11.5, 0, 0], [0, 11.5, 0], [0, 0, 13.2]], "born_charges_e": [{"site": "Ag", "mean": 1.05, "tensor": [[1.14, 0, 0], [0, 1.14, 0], [0, 0, 0.86]]}, {"site": "Cu", "mean": 0.86, "tensor": [[0.92, -0.71, 0], [0.71, 0.92, 0], [0, 0, 0.76]]}, {"site": "As", "mean": 2.78, "tensor": [[2.48, 0, 0], [0, 2.48, 0], [0, 0, 3.39]]}, {"site": "S", "mean": -1.39, "tensor": [[-1.36, -0.52, 0.1], [-0.52, -1.36, 0.1], [0.43, 0.43, -1.44]]}], "infrared_active_frequencies_cm-1": [37, 70, 103, 143, 154, 235, 238, 251, 340, 345], "permittivity_that_each_adds": [0.03, 0.0, 0.19, 0.1, 0.12, 0.48, 0.23, 0.13, 0.39, 0.3], "other_optical_frequencies_cm-1": [77, 263, 277, 294, 317], "highest_polar_longitudinal_frequency_cm-1": 357}, "ground_state": {"method": "r²SCAN", "program": "dft", "energy_above_hull_meV_per_atom": 21, "magnetic_order": "none"}, "notes_on_the_results": {"notes": ["The k-mesh may be coarse for the vibrations. It wasn't refined further, since a small error in their forces would change the static permittivity by under 4%.", "The least direct gap is only 0.41 eV in r²SCAN, whose gaps are usually too narrow, so the electronic permittivity and the figures that follow from it may be too large. In our tests r²SCAN's ε∞ was 7% above measurement in GaAs, but 29% in Cu₂O, whose band edge has d states.", "Of the 1.98 that the ions add to the mean permittivity, 0.48 comes from the vibration at 235 cm⁻¹ (kinetic energy 80% S), 0.39 from that at 340 cm⁻¹ (70% S and 30% As) and 0.30 from that at 345 cm⁻¹ (69% S and 31% As). The lowest vibration that adds 0.1 or more is at 103 cm⁻¹ (69% Cu, 20% As and 11% S), and adds 0.19. The polar vibrations' mean frequency, weighted by what each adds and taken over inverse squares, is 200 cm⁻¹. That leaves out those under 103 cm⁻¹, which together add only 0.04.", "The lowest optical vibration's kinetic energy is 49% Ag, 34% Cu and 17% S, and the highest one's 69% S and 31% As."], "on_the_method": {"known_error": "In our tests against measurements, in r²SCAN, electronic permittivities over 5, in transition metals' compounds, were typically 16% too high (12 crystals), and static ones under 20 in those compounds were 13% off (10, mostly measured at room temperature)."}}, "run_times": {"this_property": ["r²SCAN DFPT Γ-point phonons, permittivity and Born charges with their ground state (8 atoms, 245 k-points, 245-point k-mesh for the density and further k-points of its own for the field's response): 40 s on 16 vCPUs (AMD EPYC)."]}}